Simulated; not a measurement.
{"formula": "RbTaCl6", "space_group": "R-3m", "property": "electric field gradients and quadrupole couplings", "method": {"name": "r²SCAN+rVV10", "program": "dft", "known_error": "In our tests on 74 crystals, 83 quadrupole couplings of various elements lay typically 10% from the measured ones, and within 25% four times in five, though small ones can be far off."}, "notes": ["The gradients are for atoms at rest. Vzz is the tensor's principal value of largest size. A coupling is the size of eQVzz/h, for the isotope's tabulated quadrupole moment Q (Stone, IAEA, INDC(NDS)-0833, 2021).", "Spin–orbit coupling is left out, which can move the gradients at and beside Ta. In our tests it moved some heavy elements' by next to nothing, and Bi's in Bi₂Se₃ by over half.", "The remaining notes are on the crystal's structure and ground state.", "The gap of a halide in r²SCAN+rVV10 is typically 25 to 35% too narrow, by our tests."], "values": {"sites": {"Rb": {"Vzz_1e21_V_per_m2": -0.64, "asymmetry": 0.0, "isotope": "87Rb", "quadrupole_coupling_size_MHz": 2.06, "highest_NQR_line_MHz": 1.03}, "Ta": {"Vzz_1e21_V_per_m2": 0.69, "asymmetry": 0.0, "isotope": "181Ta", "quadrupole_coupling_size_MHz": 52.8, "highest_NQR_line_MHz": 11.3}, "Cl": {"Vzz_1e21_V_per_m2": 8.46, "asymmetry": 0.25, "Vzz_axis": "towards a neighbouring Ta", "isotope": "35Cl", "quadrupole_coupling_size_MHz": 16.7, "highest_NQR_line_MHz": 8.44}}}, "structure": {"cell": {"a": 9.464, "c": 8.601}, "sites": [["Rb", "3a", 0, 0, 0], ["Ta", "3b", 0, 0, 0.5], ["Cl", "18h", 0.1169, 0.8831, 0.6591]], "relaxed_in": "r²SCAN+rVV10", "starting_structure": "a calculated one from the Open Quantum Materials Database"}, "ground_state": {"method": "r²SCAN+rVV10", "program": "dft", "energy_above_hull_meV_per_atom": 18, "magnetic_order": "none"}, "notes_on_the_results": {"notes": ["By Löwdin's projections, Cl's p orbital along the axis of Vzz holds 1.70 electrons, and the two across it 1.85 each on average. These counts move charge from anions to cations, so they compare only between sites with like neighbours, and to about 0.03 electron. In our tests an imbalance of under 0.2 electron followed the gradient poorly.", "The remaining notes are on the crystal's structure and ground state.", "The crystal lies 18 meV per atom above another structure of this formula, one from the Materials Project in space group C2/c."]}, "run_times": {"this_property": ["r²SCAN+rVV10 single point with electric field gradients (8 atoms, 160 k-points): 17 s on 4 vCPUs (Intel Xeon).", "r²SCAN+rVV10 single point (8 atoms, 160 k-points): 17 s on 4 vCPUs (Intel Xeon).", "Together these used 2.3 vCPU-minutes."]}}